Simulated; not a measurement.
{"formula": "TlBeMnS3", "space_group": "Cmcm", "property": "refractive index and optical absorption", "method": {"name": "r²SCAN by independent particles, moved to HSE06's gap, without excitons, local fields, phonons or spin–orbit coupling", "program": "dft", "known_error": "We have no test on magnets, and in our tests on 54 other crystals with direct gaps over 1.2 eV, it missed the refractive index measured below the gap by 3% on average."}, "notes": ["Spin–orbit coupling, which is left out, narrows the band gap by an estimated 0.05 eV, and may move the onsets by as much.", "HSE06 can hold up moments and open a false gap in a compound that is really a metal, as many with one d electron or a mixed valence are.", "The onsets share the error of HSE06's gap. In our tests on 44 magnetic insulators of 3d metals, HSE06 missed the measured gap, mostly an edge of absorption, by 0.7 eV on average, and was usually too wide.", "The remaining notes are on the crystal's structure and ground state.", "r²SCAN can choose the wrong magnetic order, or give one to a crystal that really has none."], "caution": "Some of these results are doubtful; see the notes after them.", "structure": {"cell": {"a": 3.489, "b": 14.063, "c": 10.013}, "sites": [["Tl", "4c", 0, 0.2577, 0.25], ["Be", "4c", 0, 0.5251, 0.25], ["Mn", "4a", 0, 0, 0], ["S", "4c", 0, 0.9397, 0.25], ["S", "8f", 0, 0.3952, 0.5695]], "relaxed_in": "r²SCAN", "starting_structure": "a calculated one from the Open Quantum Materials Database"}, "values": {"refractive_index_at_long_wavelengths": 2.83, "electronic_permittivity": 8.0, "refractive_index_at_589_nm": 3.14, "refractive_index_at_589_nm_by_polarisation": {"along a": 3.46, "along b": 3.05, "along c": 2.88}, "birefringence_at_long_wavelengths": 0.37, "birefringence_at_589_nm": 0.588, "abbe_number": null, "onset_of_direct_absorption_at_1_per_μm_eV": 1.3, "onset_above_band_gap_eV": 0.56, "onset_of_direct_absorption_at_10_per_μm_eV": 2.03, "direct_absorption_at_589_nm_per_μm": 11, "efficiency_of_an_ideal_solar_cell_0.5_μm_thick_by_direct_absorption_percent": 14.7}, "ground_state": {"method": "r²SCAN", "program": "dft", "energy_above_hull_meV_per_atom": 28, "magnetic_order": "antiferromagnetic"}, "notes_on_the_results": {"notes": ["Every transition is moved up by 0.69 eV, which makes the least direct gap 1.17 eV, as in HSE06. The band gap in HSE06 is 0.74 eV, and without phonons nothing is absorbed between the two.", "The transition across r²SCAN's least direct gap is forbidden or nearly so: its Kane energy 2|p|²/m is under 0.01 eV. The first transition at that point whose mean Kane energy is 1 eV or more lies 1.01 eV higher.", "Some polarisation reaches 1 per μm at 1.23 eV, and at 1.51 eV all of them do, a spread of 0.28 eV. By axis, it is first reached at 1.35 eV along a, 1.24 eV along b and 1.39 eV along c.", "Up to 8 eV, the mean ε₂, smoothed by 0.1 eV, has peaks of 5.6 at 3.0 eV, 7.9 at 3.7 eV and 8.7 at 4.7 eV.", "Light of 589 nm lies above the direct gap, so the index there is the real part of a complex one, which we haven't tested and which can change fast with the wavelength. The mean index doesn't rise from 656 nm to 486, where it is 3.22 and 3.08, so it has no Abbe number.", "Sunlight (AM1.5G) offers 58.5 mA/cm² above the band gap of 0.74 eV, of which a film 500 nm thick on a mirror, with no reflection at its front, absorbs 35.8 by direct transitions. With only the radiative loss of a perfect absorber with that gap, a film's efficiency would be 14.7%. With so indirect a gap a real film also absorbs with a phonon's help, as silicon does, and could be far more efficient. That is as uncertain as the absorption near the edge.", "The shift exceeds the gap that it corrects, so the strength of the absorption near the edge is uncertain. Where that absorption is strong, the index is uncertain too, even at long wavelengths. In a magnet one shift for all transitions is crude, and those within an ion's own shell, which colour many such crystals, are missing. If p, d or f levels of Tl form a band edge, spin–orbit coupling mixes them, which can brighten a weak or forbidden transition, though not one that parity forbids, and can shrink the spread between polarisations.", "The order of its spins splits polarisations that the given structure makes alike, so the spread of the onsets is unsure, and the birefringence may owe something to that order.", "The remaining notes are on the crystal's structure and ground state.", "Against the structure on which the magnetic orders were first compared, the lowest one's relaxation strains the crystal by up to 3.7% and shifts atoms by up to 0.15 Å.", "Without a U, the gap in r²SCAN of a compound with moments on an open d shell can be several times too narrow."]}, "run_times": {"this_property": ["HSE06 single point with band energies, 2 runs (24 atoms, 12 k-points, bands at 6 k-points, spin-polarised): 55 to 81 s each on 16 vCPUs (Intel Xeon).", "PBEsol+U single point, 2 runs (24 atoms, 6 k-points, spin-polarised): 12 to 13 s each on 4 vCPUs (Intel Xeon).", "PBEsol+U search for the lowest filling of the orbitals (24 atoms, 6 k-points, spin-polarised, light settings): 17 s on 4 vCPUs (Intel Xeon).", "r²SCAN single point with independent-particle optics (24 atoms, 240 k-points, 120-point k-mesh for the optics, 210 bands, k·p interpolation between the k-points, spin-polarised): 82 s on 16 vCPUs (AMD EPYC).", "r²SCAN single point with independent-particle optics (24 atoms, 240 k-points, 1 k-point for the optics, 50 empty bands, spin-polarised): 1.9 min on 16 vCPUs (Intel Xeon).", "Together these used 92 vCPU-minutes."]}}